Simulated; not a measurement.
{"formula": "Sc5Hf5Ge6", "space_group": "Amm2", "property": "Bader charges", "method": {"name": "r²SCAN, with Bader's analysis of the density", "program": "our DFT code", "known_error": "In our tests on over 100 crystals, our DFT code's and VASP's mean charges of an element differed by 0.01 e in the median, and by about 0.3 e at most, in perchlorates, where our DFT code's match a calculation with all the electrons."}, "notes": ["Sites are numbered by element in the order of the structure's list, and are given only where an element's atoms differ by 0.05 e or more.", "A Bader charge is not an oxidation state: in a salt it's usually smaller, and in an alloy it also counts how the atoms share the space.", "Our own script averages the atoms' charges, and gives any maximum of the density on a bond between two like atoms of a non-metal or metalloid to those atoms.", "Electrons between the atoms, as in an electride, count as an atom's unless the density has a maximum there.", "The values leave out spin–orbit coupling."], "values": {"mean_charges_e": {"Sc": 1.4, "Hf": 1.07, "Ge": -2.06}, "charges_of_unlike_sites_e": {"Sc1": 1.46, "Sc2": 1.38}, "mean_basin_volumes_Å3": {"Sc": 11.4, "Hf": 18.6, "Ge": 26.2}}, "structure": {"cell": {"a": 5.641, "b": 13.709, "c": 7.94}, "sites": [["Sc", "2a", 0, 0, 0], ["Sc", "8f", 0.2508, 0.1669, 0.2533], ["Hf", "2b", 0.5, 0, 0.5073], ["Hf", "4d", 0, 0.1235, 0.6279], ["Hf", "4e", 0.5, 0.1234, 0.8746], ["Ge", "2a", 0, 0, 0.363], ["Ge", "2b", 0.5, 0, 0.1408], ["Ge", "4d", 0, 0.1943, 0.9476], ["Ge", "4e", 0.5, 0.1949, 0.5575]], "relaxed_in": "r²SCAN", "starting_structure": "a calculated one from the Materials Project"}, "ground_state": {"method": "r²SCAN", "program": "our DFT code", "energy_above_hull_meV_per_atom": 23, "magnetic_order": "none"}, "run_times": {"this_property": ["Our DFT code, r²SCAN single point with Bader charges (16 atoms, 300 k-points): 61 s on 16 vCPUs (Intel Xeon)."]}}